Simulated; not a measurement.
{"formula": "BaCaGa2Al2", "space_group": "P-3m1", "property": "electric field gradients and quadrupole couplings", "method": {"name": "r²SCAN", "program": "dft", "known_error": "In our tests on 74 crystals, 83 quadrupole couplings of various elements lay typically 10% from the measured ones, and within 25% four times in five, though small ones can be far off."}, "notes": ["The gradients are for atoms at rest. Vzz is the tensor's principal value of largest size. A coupling is the size of eQVzz/h, for the isotope's tabulated quadrupole moment Q (Stone, IAEA, INDC(NDS)-0833, 2021)."], "caution": "Some of these results are doubtful; see the notes after them.", "values": {"sites": {"Ba": {"Vzz_1e21_V_per_m2": -6.8, "asymmetry": 0.0, "isotope": "137Ba", "quadrupole_coupling_size_MHz": 38.8, "highest_NQR_line_MHz": 19.4}, "Ca": {"Vzz_1e21_V_per_m2": -0.14, "asymmetry": 0.0, "isotope": "43Ca", "quadrupole_coupling_size_MHz": 0.134, "highest_NQR_line_MHz": 0.029}, "Ga": {"Vzz_1e21_V_per_m2": 6.07, "asymmetry": 0.0, "isotope": "69Ga", "quadrupole_coupling_size_MHz": 25.1, "highest_NQR_line_MHz": 12.6}, "Al": {"Vzz_1e21_V_per_m2": 2.31, "asymmetry": 0.0, "Vzz_axis": "along c", "isotope": "27Al", "quadrupole_coupling_size_MHz": 8.19, "highest_NQR_line_MHz": 2.46}}}, "structure": {"cell": {"a": 4.397, "c": 9.516}, "sites": [["Ba", "1a", 0, 0, 0], ["Ca", "1b", 0, 0, 0.5], ["Ga", "2d", "1/3", "2/3", 0.276], ["Al", "2d", "1/3", "2/3", 0.7264]], "relaxed_in": "r²SCAN", "starting_structure": "a calculated one from the Alexandria database"}, "ground_state": {"method": "r²SCAN", "program": "dft", "energy_above_hull_meV_per_atom": 33, "magnetic_order": "none"}, "notes_on_the_results": {"notes": ["By Löwdin's projections, Al's p orbital along the axis of Vzz holds 0.72 electrons, and the two across it 0.74 each on average. These counts move charge from anions to cations, so they compare only between sites with like neighbours, and to about 0.03 electron. In our tests an imbalance of under 0.2 electron followed the gradient poorly.", "At Ba, Ca and Ga, a coarser mesh of k-points may change the gradient by up to a quarter, or by 0.04 × 10²¹ V/m² where it is small."]}, "run_times": {"this_property": ["r²SCAN single point with electric field gradients (6 atoms, 3,087 k-points): 11 s on 16 vCPUs (AMD EPYC).", "r²SCAN single point with electric field gradients (6 atoms, 1,575 k-points): 22 s on 4 vCPUs (AMD EPYC).", "r²SCAN single point (6 atoms, 576 k-points): 15 s on 4 vCPUs (AMD EPYC).", "Together these used 5.4 vCPU-minutes."]}}